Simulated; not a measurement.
{"film": "amorphous La₂Hf₂O₇", "guest": "Ti", "charge": "0", "method": "Plane-wave PAW DFT in our DFT code, at Γ, in fixed periodic cells with one added atom of the guest. Many starts were proposed by a learned potential, and r²SCAN found every structure here, with a cutoff of 330 eV, coarse grids and a held total spin. Energies are single points at those structures, with a free spin and the program's search for lower electronic states, in r²SCAN, r²SCAN+rVV10 and PBEsol at 570 eV, and in HSE06 and DD-PBE0 at 510 eV. (The cutoffs are smooth, and the program's warnings quote their upper ends, 10% higher.) Another method may prefer another site, spin or path than r²SCAN's. DD-PBE0 is PBE0 with 1/ε∞ of exact exchange, here 0.24. A full shell with a wide gap was tested for a magnetic state only in r²SCAN. There is no spin–orbit coupling, and no thermal or zero-point term. A cell's highest filled and lowest empty Kohn–Sham levels are given where they lie at the guest, shifted for its images, which can put them outside the gap.", "cells": "The film is modelled by 6 periodic cells, with no surface, which were chosen from 8 for a low energy and a wide gap. First the learned potential PET-MAD-S 1.6 quenched them from the melt at a median rate of about 80 K/ps, with springs to keep hot anions from pairing. r²SCAN, in an earlier build of our DFT code, then aged each by keeping whichever of over 100 local disturbances lowered it, and r²SCAN+rVV10 relaxed it to zero stress. This record uses 2 of them.", "check_against_measurements": "This film and charge haven't been checked. In the method's main check, which it missed, singly charged ions' barriers in SiO₂ and As₂Se₃ were about a quarter too low. Six looser comparisons were from 56% too low to 31% too high, and four disputed or doubtful measurements were missed by factors of 2 to 9.", "known_errors": "Cells' barriers scatter by a median 21% of their mean. A missed chain leaves a barrier too high, and a missed site too low. Searched twice as hard from another seed, 11 barriers under 2.8 eV moved by a mean of 7% (37% at worst). Higher ones are usually too high: 11 moved by a mean of 12% (39% at worst), mostly downwards. The RPA, at r²SCAN's structures, differed from 113 full shells' barriers by a mean of 4%, and VASP's r²SCAN from 14 barriers by 1%. In cells four times as large, 9 barriers at charge +1 moved by a mean of 1.4%, and 3 other saddles weren't found again. Real films have rarer and deeper traps, and other defects, than a few small cells do.", "film_alone": {"atoms_in_a_cell": {"Hf": 20, "La": 20, "O": 70}, "density_g_per_cm3": 7.73, "r²SCAN_permittivity_at_Γ_as_a_median_of_three_cells": {"static": 21.91, "optical": 4.13}, "gap_at_Γ_eV": {"r²SCAN": 4.1, "r²SCAN+rVV10": 4.03, "PBEsol": 3.6, "HSE06": 5.19, "DD-PBE0": 5.84}}, "definitions": "A cell's barrier is the highest top on the lowest chain of hops found that takes the guest from its lowest site to a site at least 10 Å away, and counts from the lowest site. The search, in r²SCAN, pulled the guest from the low sites in many directions, ran elastic bands between some of them, converged the saddles that mattered, and relaxed to both sides of each. The other methods were run only at the first site and r²SCAN's one or two highest tops, so they can miss their own highest. It's that atom's own barrier, with no field and no other defect. The charge is the whole cell's, and the barrier has no correction for its images. The film's strain energy is that of its atoms as they stand, with the guest taken away, over the untouched film. Its lasting change compares the last site with the first, each emptied and relaxed. Two of the film's atoms count as bonded up to 0.33 Å over their covalent radii's sum, unless both are Si, Ge, B or P and they share two or more N, O or C neighbours. A bond is listed as broken or made only if their distance also changes by over 0.5 Å, and a metal's contacts with metals, Si or Ge aren't listed.", "this_charge's_mean_energy_over_the_stablest_at_mid-gap_eV": {"r²SCAN": 4.94, "HSE06": 5.7}, "mean_barrier_eV": {"r²SCAN": 2.63, "r²SCAN+rVV10": 2.63, "PBEsol": 2.66, "HSE06": 2.68, "DD-PBE0": 2.7}, "methods_spread_percent_of_r²SCAN's": 3, "methods_agree_on_the_cells'_order": true, "rates": {"about": "log₁₀ of the rate a second of such a move, from each method's mean barrier, with an assumed prefactor of 10¹³ a second, no field, and the film and the charge unchanged. An error of 0.2 eV is 1.5 powers of ten at 400 °C.", "100 °C": {"r²SCAN": -22.5, "r²SCAN+rVV10": -22.5, "PBEsol": -22.9, "HSE06": -23.2, "DD-PBE0": -23.5, "r²SCAN's_slowest_and_fastest_cells": [-36.4, -8.6]}, "400 °C": {"r²SCAN": -6.7, "r²SCAN+rVV10": -6.7, "PBEsol": -6.9, "HSE06": -7.1, "DD-PBE0": -7.2, "r²SCAN's_slowest_and_fastest_cells": [-14.4, 1.0]}}, "by_cell": {"cell 1": {"search": "5 paths that a learned potential proposed, 393 pulls and 20 bands met 184 sites and 45 converged saddles, in 17,119 force calls, of which the last 3,730 gained little or nothing.", "barrier_eV": {"r²SCAN": 1.6, "r²SCAN+rVV10": 1.59, "PBEsol": 1.8, "HSE06": 1.65, "DD-PBE0": 1.63}, "r²SCAN": {"lowest_site": {"film's_bonds_changed": {"broken": {"La–O": 1}, "made": {"La–O": 2}}, "neighbours_Å": "O 2.02, O 2.07, O 2.09, O 2.12, O 2.22, La 3.10", "guest's_Bader_charge_e": 1.45, "cell's_moment_μB": 2.0, "guest's_Hirshfeld_moment_μB": 1.02, "lowest_empty_level": {"over_the_film's_valence_edge_eV": 4.24, "share_on_the_guest": 0.48}, "film's_strain_energy_eV": 4.86, "atoms_within_3.6_Å_of_the_guest_xyz": "O 0.22 1.61 -1.20; O -1.44 -0.66 -1.34; O 0.95 0.33 1.83; O -1.80 0.70 0.89; O 2.15 -0.18 -0.51; Hf 2.32 -1.10 1.36; La 0.53 2.58 1.36; La 0.14 -2.93 -1.02; Hf 2.22 1.47 -1.65; Hf -3.04 -0.80 -0.10; O -2.18 -2.51 0.66; La -1.07 0.97 -3.23"}, "highest_top": {"distance_from_the_lowest_site_Å": 8.6, "film's_bonds_changed_since_then": {"broken": {"La–O": 2}, "made": {"La–O": 2}}, "neighbours_Å": "O 1.91, O 1.94, O 2.80, La 3.31, La 3.41", "guest's_Bader_charge_e": 0.8, "cell's_moment_μB": 2.0, "guest's_Hirshfeld_moment_μB": 1.56, "lowest_empty_level": {"over_the_film's_valence_edge_eV": 3.94, "share_on_the_guest": 0.35}, "film's_strain_energy_eV": 3.01, "atoms_within_3.6_Å_of_the_guest_xyz": "O 0.19 0.28 1.88; O 1.25 -1.48 -0.05; O -2.57 -1.09 -0.20; La -2.27 -0.03 1.96; O 1.55 2.29 -1.58; La -0.05 -2.69 -1.90; La 2.97 1.46 -0.02; La 1.46 -1.65 2.50; La -0.65 2.87 -1.72; Hf -2.77 -0.13 -2.04; O -0.93 -2.56 2.24; O -1.47 -1.16 -3.06"}, "hops": [{"top_eV": 1.55, "neighbours_at_the_top_Å": "O 2.09, O 2.17, O 2.46, O 2.73, Hf 2.88, La 3.04", "next_site_eV": 0.37, "neighbours_there_Å": "O 1.84, O 2.00, O 2.05, O 2.28", "guest_moves_Å": 3.8, "film's_largest_move_Å": 1.7, "lesser_sites_passed": 6}, {"top_eV": 1.33, "top_is": "a site with next to no barrier beside it", "neighbours_at_the_top_Å": "O 1.86, O 1.86, O 1.93", "next_site_eV": 0.34, "neighbours_there_Å": "O 2.01, O 2.06, O 2.08, O 2.10", "guest_moves_Å": 1.8, "film's_largest_move_Å": 0.8, "lesser_sites_passed": 3}, {"top_eV": 1.34, "neighbours_at_the_top_Å": "O 1.78, O 1.91, O 1.93", "next_site_eV": 0.53, "neighbours_there_Å": "O 1.92, O 1.95, O 2.05, O 2.13", "guest_moves_Å": 2.3, "film's_largest_move_Å": 1.5, "lesser_sites_passed": 3}, {"top_eV": 1.21, "neighbours_at_the_top_Å": "O 1.98, O 1.99, O 2.09, O 2.21", "next_site_eV": 0.69, "neighbours_there_Å": "O 2.02, O 2.10, O 2.11, O 2.23, O 2.45, La 2.89", "guest_moves_Å": 0.4, "film's_largest_move_Å": 1.7, "lesser_sites_passed": 2}, {"top_eV": 1.58, "neighbours_at_the_top_Å": "O 1.99, O 2.07, O 2.50, O 2.84, La 2.89", "next_site_eV": 0.6, "neighbours_there_Å": "O 1.96, O 1.97, O 2.03, Hf 3.71", "guest_moves_Å": 2.1, "film's_largest_move_Å": 0.9, "lesser_sites_passed": 1}, {"top_eV": 1.6, "neighbours_at_the_top_Å": "O 1.91, O 1.94, O 2.80, La 3.31, La 3.41", "next_site_eV": 1.04, "neighbours_there_Å": "O 1.97, O 2.06, O 2.16, O 2.29, O 2.38, La 2.86, La 2.87", "guest_moves_Å": 2.1, "film's_largest_move_Å": 0.8, "lesser_sites_passed": 1}], "film's_bonds_changed_at_the_end": {"broken": {"La–O": 3}, "made": {"La–O": 2}}, "lasting_change_in_the_film_eV": 0.0}}, "cell 2": {"search": "21 paths that a learned potential proposed, 742 pulls and 24 bands met 458 sites and 83 converged saddles, in 43,611 force calls, of which the last 5,067 gained little or nothing. It had gone on from a lower site that was found after it first ended.", "barrier_eV": {"r²SCAN": 3.66, "r²SCAN+rVV10": 3.68, "PBEsol": 3.52, "HSE06": 3.7, "DD-PBE0": 3.77}, "r²SCAN": {"lowest_site": {"film's_bonds_changed": {"broken": {"Hf–O": 2, "La–O": 19}, "made": {"Hf–O": 1, "La–O": 17}}, "neighbours_Å": "O 1.89, O 1.92, O 2.06, La 3.41", "guest's_Bader_charge_e": 1.01, "cell's_moment_μB": 0, "highest_filled_level": {"over_the_film's_valence_edge_eV": 3.4, "share_on_the_guest": 0.4}, "film's_strain_energy_eV": 3.21, "atoms_within_3.6_Å_of_the_guest_xyz": "O -1.71 -0.78 0.18; O 0.75 0.34 1.73; O 1.09 1.20 -1.26; O 2.77 -0.95 -0.14; Hf -0.83 2.04 -1.95; O -1.25 0.16 -2.71; Hf 2.34 -0.28 -2.00; Hf 1.02 -1.44 2.75; La -0.81 -2.33 -2.31; La -1.07 3.03 1.15; O -2.55 2.23 -0.65; Hf -2.69 -0.86 2.05; O -0.97 -1.95 2.75; Hf 1.96 -2.99 -0.38"}, "highest_top": {"distance_from_the_lowest_site_Å": 8.3, "film's_bonds_changed_since_then": {"broken": {"Hf–O": 4, "La–O": 8}, "made": {"Hf–O": 5, "La–O": 5}}, "neighbours_Å": "O 1.82, O 1.90, O 2.06, O 2.11, O 2.50", "guest's_Bader_charge_e": 1.65, "cell's_moment_μB": 0.0, "guest's_Hirshfeld_moment_μB": 0.17, "film's_strain_energy_eV": 7.23, "atoms_within_3.6_Å_of_the_guest_xyz": "O -1.65 -0.53 -0.55; O 0.55 -1.82 0.01; O -0.26 1.70 -1.14; O -0.15 1.39 1.58; O 2.48 0.07 -0.32; Hf -1.08 -2.57 -0.96; La -2.41 -0.87 1.72; Hf -0.77 2.96 0.50; La -2.33 1.03 -2.23; La 2.76 -2.11 0.68; O 1.45 3.27 0.26"}, "hops": [{"top_eV": 3.64, "top_is": "the highest point of a pull or a band, as no saddle converged", "neighbours_at_the_top_Å": "O 1.92, O 2.08, O 2.17, O 2.29, Hf 2.48, La 2.69", "next_site_eV": 1.85, "neighbours_there_Å": "O 1.83, O 1.87, O 2.05, O 2.06, O 2.13", "guest_moves_Å": 3.6, "film's_largest_move_Å": 3.0, "lesser_sites_passed": 2}, {"top_eV": 3.38, "neighbours_at_the_top_Å": "O 1.91, O 1.99, O 2.03, O 2.13, O 2.31, O 2.40, La 2.85", "next_site_eV": 1.58, "neighbours_there_Å": "O 1.86, O 1.89, O 2.00, O 2.08", "guest_moves_Å": 3.7, "film's_largest_move_Å": 2.4, "lesser_sites_passed": 14}, {"top_eV": 2.51, "neighbours_at_the_top_Å": "O 1.84, O 1.91, O 1.92, O 2.60", "next_site_eV": 1.15, "neighbours_there_Å": "O 1.80, O 1.98, O 2.00, O 2.01", "guest_moves_Å": 3.4, "film's_largest_move_Å": 1.4, "lesser_sites_passed": 6}, {"top_eV": 3.35, "top_is": "the highest point of a pull or a band, as no saddle converged", "neighbours_at_the_top_Å": "O 1.91, O 2.05, O 2.10, O 2.19, O 2.45, Hf 2.53", "next_site_eV": 1.31, "neighbours_there_Å": "O 1.90, O 1.99, O 2.06, O 2.23, La 3.54", "guest_moves_Å": 3.6, "film's_largest_move_Å": 2.8, "lesser_sites_passed": 5}, {"top_eV": 3.66, "top_is": "the highest point of a pull or a band, as no saddle converged", "neighbours_at_the_top_Å": "O 1.82, O 1.90, O 2.06, O 2.11, O 2.50", "next_site_eV": 0.56, "neighbours_there_Å": "O 1.86, O 1.92, O 2.04, O 2.17, O 2.32", "guest_moves_Å": 0.4, "film's_largest_move_Å": 1.4, "lesser_sites_passed": 1}, {"top_eV": 3.26, "neighbours_at_the_top_Å": "O 1.87, O 1.93, O 2.12, O 2.23, O 2.55, O 2.80", "next_site_eV": 3.32, "neighbours_there_Å": "O 1.89, O 1.93, O 2.10, O 2.31, O 2.37, O 2.60", "guest_moves_Å": 2.0, "film's_largest_move_Å": 3.0, "lesser_sites_passed": 3}], "film's_bonds_changed_at_the_end": {"broken": {"Hf–O": 6, "La–O": 18}, "made": {"Hf–O": 8, "La–O": 17}}, "lasting_change_in_the_film_eV": 2.98}}}, "doubts": ["Some of these results are doubtful; see the notes after them."], "notes_on_the_results": {"doubts": ["At the lowest site in cell 1, in HSE06 and DD-PBE0, an electron lies in the film, away from the guest.", "At the lowest site in cell 1, in r²SCAN, r²SCAN+rVV10 and PBEsol, much of the spin lies in the film, away from the guest.", "At the highest top in cell 2, in r²SCAN, r²SCAN+rVV10, PBEsol, HSE06 and DD-PBE0, an electron lies in the film, away from the guest.", "At the highest top in cell 2, the state in HSE06 and DD-PBE0 has a moment of about 2 μB, but the structure was found with 0.", "At the highest top in cell 2, the state in r²SCAN, r²SCAN+rVV10 and PBEsol has opposite spins on different atoms, but the structure was found without spin.", "The highest top in cell 2 is the highest point of a pull or a band, as no saddle converged, so it's rough, and more often too high than too low.", "In cell 2 the guest leaves the film damaged, so a lower way probably exists, which may be a collective one."]}, "run_times": ["further relaxations at one charge, in r²SCAN at the searches' cutoff, in our DFT code, 2 runs (111 atoms): 204 to 242 s each on one H100.", "a stretch of the search for hops, in r²SCAN at the searches' cutoff, in our DFT code, 9 runs (111 atoms): 498 to 3,238 s each on one H100.", "searches for saddles and their ends with a learned potential, and not DFT, 6 runs (111 atoms): 338 to 697 s each on one shared H100.", "saddles from proposed paths, in r²SCAN at the searches' cutoff, in our DFT code, 3 runs (111 atoms): 404 to 470 s each on one H100.", "bands that could complete a lower chain, in r²SCAN at the searches' cutoff, in our DFT code, 3 runs (111 atoms): 77 to 205 s each on one H100.", "single points in r²SCAN, with the search for lower states, in our DFT code, 8 runs (110 to 111 atoms): 271 to 7,177 s each on 8 vCPUs (AMD EPYC 9755).", "single points in r²SCAN, then r²SCAN+rVV10, then PBEsol, with the search for lower states, in our DFT code, 6 runs (111 atoms): 710 to 2,224 s each on 8 vCPUs (AMD EPYC 9755).", "single points in HSE06, then DD-PBE0, with the search for lower states, in our DFT code, 6 runs (111 atoms): 44 to 114 s each on one H100.", "relaxations of the film with the guest taken out, in r²SCAN at the searches' cutoff, in our DFT code, 3 runs (110 atoms): 361 to 759 s each on 4 vCPUs (AMD EPYC 9755)."]}